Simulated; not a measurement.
{"film": "amorphous Sc₂O₃", "guest": "Ni", "charge": "+2", "method": "Plane-wave PAW DFT in our DFT code, at Γ, in fixed periodic cells with one added atom of the guest. Many starts were proposed by a learned potential, and r²SCAN found every structure here, with a cutoff of 330 eV, coarse grids and a held total spin. Energies are single points at those structures, with a free spin and the program's search for lower electronic states, in r²SCAN, r²SCAN+rVV10 and PBEsol at 570 eV, and in HSE06 and DD-PBE0 at 510 eV. (The cutoffs are smooth, and the program's warnings quote their upper ends, 10% higher.) Another method may prefer another site, spin or path than r²SCAN's. DD-PBE0 is PBE0 with 1/ε∞ of exact exchange, here 0.23. A full shell with a wide gap was tested for a magnetic state only in r²SCAN. There is no spin–orbit coupling, and no thermal or zero-point term. A cell's highest filled and lowest empty Kohn–Sham levels are given where they lie at the guest, shifted for its images, which can put them outside the gap.", "cells": "The film is modelled by 6 periodic cells, with no surface, which were chosen from 11 for a low energy and a wide gap. First the learned potential PET-MAD-S 1.6 quenched them from the melt at a median rate of about 300 K/ps, with springs to keep hot anions from pairing. r²SCAN, in an earlier build of our DFT code, then aged each by keeping whichever of over 100 local disturbances lowered it, and r²SCAN+rVV10 relaxed it to zero stress. This record uses 2 of them.", "check_against_measurements": "This film and charge haven't been checked. In the method's main check, which it missed, singly charged ions' barriers in SiO₂ and As₂Se₃ were about a quarter too low. Six looser comparisons were from 56% too low to 31% too high, and four disputed or doubtful measurements were missed by factors of 2 to 9.", "known_errors": "Cells' barriers scatter by a median 21% of their mean. A missed chain leaves a barrier too high, and a missed site too low. Searched twice as hard from another seed, 11 barriers under 2.8 eV moved by a mean of 7% (37% at worst). Higher ones are usually too high: 11 moved by a mean of 12% (39% at worst), mostly downwards. The RPA, at r²SCAN's structures, differed from 113 full shells' barriers by a mean of 4%, and VASP's r²SCAN from 14 barriers by 1%. In cells four times as large, 9 barriers at charge +1 moved by a mean of 1.4%, and 3 other saddles weren't found again. Real films have rarer and deeper traps, and other defects, than a few small cells do.", "film_alone": {"atoms_in_a_cell": {"O": 63, "Sc": 42}, "density_g_per_cm3": 3.88, "r²SCAN_permittivity_at_Γ_as_a_median_of_three_cells": {"static": 20.17, "optical": 4.29}, "gap_at_Γ_eV": {"r²SCAN": 4.35, "r²SCAN+rVV10": 4.34, "PBEsol": 3.83, "HSE06": 5.58, "DD-PBE0": 6.14}}, "definitions": "A cell's barrier is the highest top on the lowest chain of hops found that takes the guest from its lowest site to a site at least 10 Å away, and counts from the lowest site. The search, in r²SCAN, pulled the guest from the low sites in many directions, ran elastic bands between some of them, converged the saddles that mattered, and relaxed to both sides of each. The other methods were run only at the first site and r²SCAN's one or two highest tops, so they can miss their own highest. It's that atom's own barrier, with no field and no other defect. The charge is the whole cell's, and the barrier has no correction for its images. The film's strain energy is that of its atoms as they stand, with the guest taken away, over the untouched film. Its lasting change compares the last site with the first, each emptied and relaxed. Two of the film's atoms count as bonded up to 0.33 Å over their covalent radii's sum, unless both are Si, Ge, B or P and they share two or more N, O or C neighbours. A bond is listed as broken or made only if their distance also changes by over 0.5 Å, and a metal's contacts with metals, Si or Ge aren't listed.", "this_charge's_mean_energy_over_the_stablest_at_mid-gap_eV": {"r²SCAN": 0.0, "HSE06": 0.0}, "methods_spread_percent_of_r²SCAN's": 8, "methods_agree_on_the_cells'_order": true, "by_cell": {"cell 2": {"search": "12 paths that a learned potential proposed, 422 pulls and 17 bands met 212 sites and 54 converged saddles, in 16,269 force calls, of which the last 5,239 gained little or nothing.", "r²SCAN": {"lowest_site": {"film's_bonds_changed": {"broken": {"Sc–O": 8}, "made": {"Sc–O": 13}}, "neighbours_Å": "O 1.83, O 1.84, O 1.90, O 1.95, O 2.50, Sc 2.60", "guest's_Bader_charge_e": 0.97, "cell's_moment_μB": 0, "highest_filled_level": {"over_the_film's_valence_edge_eV": 0.78, "share_on_the_guest": 0.76}, "lowest_empty_level": {"over_the_film's_valence_edge_eV": 2.98, "share_on_the_guest": 0.58}, "film's_strain_energy_eV": 3.07, "atoms_within_3.6_Å_of_the_guest_xyz": "O 1.32 1.16 0.51; O -0.82 1.39 -0.89; O 1.11 -1.23 0.94; O -1.28 -1.29 -0.72; O -1.82 0.15 1.71; Sc 2.52 -0.37 -0.50; Sc -0.02 -0.67 2.66; O 1.45 -1.99 -1.50; Sc 1.30 2.30 -1.18; Sc -1.98 0.20 -2.13; Sc 0.21 -2.99 0.10; Sc -2.48 1.75 0.62; Sc -2.62 -1.62 0.93; O -0.99 -2.41 1.91; O 2.29 0.91 -2.14"}, "highest_top": {"distance_from_the_lowest_site_Å": 2.2, "film's_bonds_changed_since_then": {"broken": {"Sc–O": 10}, "made": {"Sc–O": 7}}, "neighbours_Å": "O 1.82, O 1.88, O 1.93, O 2.43, Sc 2.53", "guest's_Bader_charge_e": 1.12, "cell's_moment_μB": 2.0, "guest's_Hirshfeld_moment_μB": 1.55, "highest_filled_level": {"over_the_film's_valence_edge_eV": 0.27, "share_on_the_guest": 0.37}, "lowest_empty_level": {"over_the_film's_valence_edge_eV": 1.47, "share_on_the_guest": 0.78}, "film's_strain_energy_eV": 4.04, "atoms_within_3.6_Å_of_the_guest_xyz": "O -1.42 -1.13 -0.14; O -1.36 1.06 0.75; O 1.22 -1.39 -0.54; O 1.45 1.00 -1.67; Sc 0.20 -2.20 1.22; Sc -2.19 0.55 -1.47; O 1.21 1.89 1.54; O -0.71 -0.38 -2.73; Sc 1.21 -0.77 -2.59; O 1.55 -0.99 2.35; Sc -0.44 2.88 0.75; Sc 2.34 2.00 -0.13; Sc -2.73 -0.58 1.48; O -1.22 -1.34 2.60; O -1.93 2.44 -1.57; O 0.74 3.39 -0.75"}, "hops": [{"top_eV": 1.6, "neighbours_at_the_top_Å": "O 1.84, O 1.84, O 1.93, O 2.14", "next_site_eV": 0.11, "neighbours_there_Å": "O 1.89, O 1.89, O 1.92, O 1.94", "guest_moves_Å": 4.6, "film's_largest_move_Å": 1.4, "lesser_sites_passed": 5}, {"top_eV": 2.42, "neighbours_at_the_top_Å": "O 1.83, O 1.86, O 1.91, O 2.21", "next_site_eV": 0.32, "neighbours_there_Å": "O 1.79, O 1.81, O 1.89, O 1.97", "guest_moves_Å": 4.6, "film's_largest_move_Å": 1.7, "lesser_sites_passed": 9}, {"neighbours_at_the_top_Å": "O 1.82, O 1.88, O 1.93, O 2.43, Sc 2.53", "next_site_eV": 0.76, "neighbours_there_Å": "O 1.81, O 1.85, O 1.90, O 1.98", "guest_moves_Å": 4.8, "film's_largest_move_Å": 1.5, "lesser_sites_passed": 3}, {"top_eV": 2.52, "top_is": "the highest point of a pull or a band, as no saddle converged", "neighbours_at_the_top_Å": "O 1.79, O 1.92, O 1.99, O 2.01, O 2.46", "next_site_eV": 0.85, "neighbours_there_Å": "O 1.83, O 1.83, O 1.91, O 1.92", "guest_moves_Å": 2.8, "film's_largest_move_Å": 1.9, "lesser_sites_passed": 1}, {"top_eV": 1.42, "next_site_eV": 1.26, "neighbours_there_Å": "O 1.88, O 1.88, O 1.96, O 2.02", "guest_moves_Å": 1.6, "film's_largest_move_Å": 1.7, "lesser_sites_passed": 3}, {"top_eV": 2.11, "neighbours_at_the_top_Å": "O 1.85, O 1.94, O 2.05, O 2.31, O 2.36", "next_site_eV": 1.54, "neighbours_there_Å": "O 1.80, O 1.87, O 1.92, O 1.94, Sc 2.44", "guest_moves_Å": 2.2, "film's_largest_move_Å": 0.8, "lesser_sites_passed": 2}], "film's_bonds_changed_at_the_end": {"broken": {"Sc–O": 14}, "made": {"Sc–O": 8}}, "lasting_change_in_the_film_eV": 0.2}}}, "doubts": ["Some of these results are doubtful; see the notes after them."], "notes_on_the_results": {"doubts": ["The search in cell 1 was still finding lower chains or sites near its end.", "At the highest top in cell 2, the state in r²SCAN, r²SCAN+rVV10, HSE06 and DD-PBE0 has a moment of about 2 μB, but the structure was found with 0.", "In cell 2 the guest leaves the film damaged, so a lower way probably exists, which may be a collective one."]}, "run_times": ["further relaxations at one charge, in r²SCAN at the searches' cutoff, in our DFT code, 2 runs (106 atoms): 120 to 122 s each on one H100.", "a stretch of the search for hops, in r²SCAN at the searches' cutoff, in our DFT code, 4 runs (106 atoms): 402 to 4,102 s each on one H100.", "searches for saddles and their ends with a learned potential, and not DFT, 4 runs (106 atoms): 459 to 565 s each on one shared H100.", "saddles from proposed paths, in r²SCAN at the searches' cutoff, in our DFT code, 2 runs (106 atoms): 194 to 319 s each on one H100.", "bands that could complete a lower chain, in r²SCAN at the searches' cutoff, in our DFT code (106 atoms): 42 s on one H100.", "single points in r²SCAN, with the search for lower states, in our DFT code, 8 runs (105 to 106 atoms): 153 to 2,420 s each on 8 vCPUs (AMD EPYC 9755).", "single points in r²SCAN, then r²SCAN+rVV10, then PBEsol, with the search for lower states, in our DFT code, 5 runs (106 atoms): 240 to 872 s each on 8 vCPUs (AMD EPYC 9755).", "single points in HSE06, then DD-PBE0, with the search for lower states, in our DFT code, 5 runs (106 atoms): 30 to 98 s each on one H100.", "relaxations of the film with the guest taken out, in r²SCAN at the searches' cutoff, in our DFT code, 2 runs (105 atoms): 306 to 379 s each on 4 vCPUs (AMD EPYC 9755)."]}